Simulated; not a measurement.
{"formula": "BiIn3Te2", "space_group": "I4/mmm", "property": "electron–phonon coupling and superconductivity", "method": {"name": "Harmonic phonons and their coupling to the electrons by linear response in PBEsol, with spin–orbit coupling, and then the isotropic Eliashberg equations, with an assumed μ* of 0.13, the conventional value (arXiv:cond-mat/9604124), which we take at the phonons' root mean square energy", "program": "dft", "known_error": "In our tests on 11 heavy superconductors it gave 0.4 to 3.4 times the measured transition temperatures, and typically 0.8 times."}, "notes": ["The mesh of phonons stands for a supercell 13 Å wide. The electrons' smearing of 0.4 eV, with which the phonons were calculated, can hide a weak charge-density wave. For the sums over the Fermi surface, the phonons and their coupling were interpolated onto a much denser mesh.", "Our own script gets the gap at 0 K, which is Δ and not 2Δ, from the isotropic transition by Mitrović's fit, the coherence length from that gap, and the penetration depth from λ and the plasma energy, as means over directions for a crystal without defects.", "It's in PBEsol since we don't run r²SCAN's linear response with spin–orbit coupling."], "caution": "Some of these results are doubtful; see the notes after them.", "structure": {"cell": {"a": 4.398, "c": 18.487}, "sites": [["Bi", "2a", 0, 0, 0], ["In", "2b", 0, 0, 0.5], ["In", "4e", 0, 0, 0.1661], ["Te", "4e", 0, 0, 0.3294]], "relaxed_in": "r²SCAN+rVV10", "starting_structure": "a calculated one from the Alexandria database"}, "values": {"electron_phonon_coupling_lambda": 0.6, "lambda_by_the_element_that_moves": {"Bi": 0.14, "In": 0.28, "Te": 0.18}, "three_lowest_branches_share_of_lambda_percent": 27, "most_strongly_coupled_share_of_the_zone_that_gives_half_of_lambda_percent": 42, "superconducting_temperature_K": 1.2, "superconducting_temperature_at_other_mu_star_K": {"0.10": 1.8, "0.16": 0.78}, "superconducting_temperature_anisotropic_K": 1.3, "superconducting_temperature_by_mcmillans_formula_K": 1.4, "superconducting_temperature_by_allen_and_dynes_formula_K": 1.5, "superconducting_gap_meV": 0.19, "gap_spread_percent": 31, "london_penetration_depth_nm": 46, "coherence_length_nm": 660, "sommerfeld_coefficient_with_phonon_enhancement_mJ_per_K2_per_mol_of_formula_units": 8.3, "states_of_both_spins_at_fermi_level_per_eV_per_atom": 0.37, "plasma_energy_eV": 5.5, "root_mean_square_fermi_speed_1e6_m_per_s": 0.96, "coupling_weighted_logarithmic_mean_phonon_energy_meV": 7.4, "coupling_weighted_root_mean_square_phonon_energy_meV": 9.2, "lambda_times_mean_square_phonon_energy_meV2": 51, "phonon_energy_below_which_half_of_lambda_lies_meV": 8.6, "highest_phonon_energy_meV": 16}, "ground_state": {"method": "r²SCAN+rVV10", "program": "dft", "energy_above_hull_meV_per_atom": 30, "magnetic_order": "none"}, "notes_on_the_results": {"notes": ["The values aren't for the structure given, but for the one to which it relaxes again in PBEsol without dispersion forces or spin–orbit coupling, where its volume is 1.3% smaller.", "The anisotropic transition temperature is from equations that let the gap vary over the Fermi surface, and follow the density of states away from the Fermi level. At a quarter of that temperature, the middle 90% of the states at the Fermi level have gaps of 0.16 to 0.22 meV, a spread of 31% of their mean.", "With an eighth of the points on the mesh for the Fermi surface, λ comes out within 1%, and the transition within 0.1 K. The full mesh's density of states is within 3% of the converged one. The phonons' own mesh wasn't refined. The phonons were calculated directly at none of the wavevectors that would double the primitive cell, so an instability there could be missed."]}, "run_times": {"this_property": ["PBEsol single point, 2 runs (6 atoms): 6 s (64 k-points) and 12 s (512 k-points) on 4 vCPUs.", "PBEsol relaxation (6 atoms, 243 k-points, 4 steps): 8 s on 4 vCPUs (Intel Xeon 6975P-C).", "PBEsol relaxation (6 atoms, 512 k-points, 4 steps): 4 s on 16 vCPUs (AMD EPYC).", "PBEsol+SOC DFPT electron–phonon coupling with its ground state, Boltzmann resistivity and Eliashberg equations (6 atoms, 243 k-points, 9-point q-mesh, 4,608-point fine k- and q-mesh): 77 min on 60 vCPUs (Intel Xeon).", "Together these used 77 vCPU-hours."]}}